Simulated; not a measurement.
{"formula": "Sc3RhAl3Sn2", "space_group": "P-62m", "property": "electric field gradients and quadrupole couplings", "method": {"name": "r²SCAN", "program": "dft", "known_error": "In our tests on 74 crystals, 83 quadrupole couplings of various elements lay typically 10% from the measured ones, and within 25% four times in five, though small ones can be far off."}, "notes": ["The gradients are for atoms at rest. Vzz is the tensor's principal value of largest size. A coupling is the size of eQVzz/h, for the isotope's tabulated quadrupole moment Q (Stone, IAEA, INDC(NDS)-0833, 2021).", "Spin–orbit coupling is left out, which can move the gradients at and beside Sn. In our tests it moved some heavy elements' by next to nothing, and Bi's in Bi₂Se₃ by over half."], "caution": "Some of these results are doubtful; see the notes after them.", "structure": {"cell": {"a": 6.972, "c": 4.158}, "sites": [["Sc", "3f", 0.3942, 0, 0], ["Rh", "1a", 0, 0, 0], ["Al", "3g", 0.775, 0, 0.5], ["Sn", "2d", "1/3", "2/3", 0.5]], "relaxed_in": "r²SCAN", "starting_structure": "a calculated one from the Open Quantum Materials Database"}, "values": {"sites": {"Sc": {"Vzz_1e21_V_per_m2": -1.14, "asymmetry": 0.91, "isotope": "45Sc", "quadrupole_coupling_size_MHz": 6.06, "highest_NQR_line_MHz": 1.18}, "Rh": {"Vzz_1e21_V_per_m2": 0.73, "asymmetry": 0.0}, "Al": {"Vzz_1e21_V_per_m2": -2.64, "asymmetry": 0.21, "Vzz_axis": "along c", "isotope": "27Al", "quadrupole_coupling_size_MHz": 9.37, "highest_NQR_line_MHz": 2.79}, "Sn": {"Vzz_1e21_V_per_m2": -9.96, "asymmetry": 0.0}}}, "ground_state": {"method": "r²SCAN", "program": "dft", "energy_above_hull_meV_per_atom": 35, "magnetic_order": "none"}, "notes_on_the_results": {"notes": ["By Löwdin's projections, Al's p orbital along the axis of Vzz holds 0.97 electrons, and the two across it 0.71 each on average. These counts move charge from anions to cations, so they compare only between sites with like neighbours, and to about 0.03 electron. In our tests such counts followed large changes of a gradient, but not always those of about 10%.", "At Sc, Rh and Sn, a coarser mesh of k-points may change the gradient by up to a quarter, or by 0.04 × 10²¹ V/m² where it is small.", "Where the asymmetry is near 1, Vzz's sign and axis say little."]}, "run_times": {"this_property": ["r²SCAN single point with electric field gradients (9 atoms, 2,880 k-points): 8 s on 16 vCPUs (AMD EPYC).", "r²SCAN single point with electric field gradients (9 atoms, 1,215 k-points): 33 s on 4 vCPUs (Intel Xeon).", "r²SCAN single point (9 atoms, 588 k-points): 22 s on 4 vCPUs (Intel Xeon).", "Together these used 5.8 vCPU-minutes."]}}